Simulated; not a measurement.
{"material": "IrTe₂ on 6H-SiC(0001)", "family": "contacts to silicon carbide", "design": {"semiconductor": "6H-SiC", "face": "(0001)", "contact": "IrTe2"}, "name": "IrTe₂ on 6H-SiC(0001)", "semiconductor": "6H-SiC", "semiconductor_face": "(0001)", "contact": "IrTe2", "contact_structure": "relaxed from COD 9009106", "contact_space_group": "P-3m1", "spin": "none, so any magnetic order is left out", "terminating_element": null, "segregated_element": null, "method": "Periodic cells of alternating semiconductor and contact, each with two interfaces and its own orientation of the contact, which takes the strain. The learned potential PET-MAD chose each cell's endings and arrangement. Our DFT code then relaxed all but the semiconductor's middle in r²SCAN (PAW, 480 eV). A barrier joins r²SCAN's Fermi level to the bulk's HSE06 band edges through the electrostatic potential in that middle, with spin–orbit coupling in the valence edge. It is the named face's, and the interface energy is the mean of that face's and the opposite one's. The interface energy is against the bulk semiconductor and the strained contact, whose strain energy is the learned potential's, at the chemical potentials given, which are in the middle of any range that is left free, and against the pure element for any added atoms. That with no reservoir has each cell at the potentials that favour it least, of those that the two crystals allow. A relaxation has settled once its forces are under 0.12 eV/Å and the next step promises under 0.03 eV, or once they are under 0.35 eV/Å and two steps have gained under 0.03 eV.", "check_against_measurements": {"summary": "This method failed its comparison with measurements on such contacts. Against 8 published barriers of cleanly laid or reacted contacts on bare 6H-SiC, it was 0.39 eV off (root mean square), and 0.18 eV too high on average. Seven more, on oxygen-covered 3C-SiC, were 0.71 eV too low. Over all 15, the difference between two contacts was 0.51 eV off, which is worse than the 0.41 eV of predicting none, and had the right sign in only 12 of 23 pairs that differ by 0.2 eV or more. Most compounds, and interface energies, are unchecked. The calculated gaps are 0.11 to 0.14 eV under the measured ones in Hara's thesis (Kyoto University). So these values are this method's, and aren't known to be a real contact's.", "properties": {}}, "notes": ["with one cell, the barrier is that of the arrangement found, and another search could give a different one", "on this polar face the barrier is rough, as the potential's slope in the semiconductor's middle is followed in a straight line to the face", "every interface is clean and at 0 K; the search lets the outer 3 to 4 Å of each crystal mix, which for a reactive metal can take up most or all of the contact, as that may be only 11 Å thick", "the search is short and can miss the lowest arrangement, and the barriers have no image lowering or band bending", "the k-mesh is shifted to leave out the zone's centre, so states at a band's very edge aren't sampled; a negative barrier means that the Fermi level lies in the band, and its size is rough", "VASP supplied the band edges' small steps from the k-mesh to the true extrema, and the spin–orbit shift", "the search could add or remove outer atoms, so the element that meets the contact needn't be the one that usually ends this face"], "electron_barrier_eV": 1.05, "hole_barrier_eV": 1.86, "hse06_band_gap_eV": 2.91, "interface_energy_J_per_m2": 1.02, "interface_energy_with_no_reservoir_J_per_m2": 1.56, "values_are": "means over the cells", "cells_without_a_result": 0, "barrier_standard_error_eV": 0.27, "barrier_standard_error_is": "from the 0.27 eV by which such a contact's cells usually scatter", "chemical_potentials_against_the_elements_eV": {"Si": -0.36, "C": -0.36, "Ir": -0.46, "Te": -0.23}, "cells": [{"contact_face": "(0001)", "contact_strains_percent": [2.8, 2.8], "area_angstrom2": 57.4, "formula": "C63Ir15Si70Te24", "electron_barrier_eV": 1.05, "hole_barrier_eV": 1.86, "interface_energy_J_per_m2": 1.02, "rough_electron_barrier_at_the_opposite_face_eV": 1.29, "k_mesh": [4, 4, 1], "largest_force_eV_per_angstrom": 0.116, "relaxation_settled": true, "thickest_mixed_layer_angstrom": 0.0, "contact_atoms": 39, "contact_atoms_over_3.6_angstrom_from_the_semiconductors": 24, "structure_from_the_learned_potential": {"lattice_angstrom": [[-1.538, 7.993, 0.0], [-6.153, -5.329, 0.0], [-2.187, -6.083, 41.816]], "species": ["Te", "Te", "Te", "Te", "Ir", "Ir", "Ir", "Ir", "Ir", "Si", "Si", "Si", "Si", "Si", "Si", "Si", "C", "C", "C", "C", "C", "C", "C", "Si", "Si", "Si", "Si", "Si", "Si", "Si", "C", "C", "C", "C", "C", "C", "C", "Si", "Si", "Si", "Si", "Si", "Si", "Si", "C", "C", "C", "C", "C", "C", "C", "Si", "Si", "Si", "Si", "Si", "Si", "Si", "C", "C", "C", "C", "C", "C", "C", "Si", "Si", "Si", "Si", "Si", "Si", "Si", "C", "C", "C", "C", "C", "C", "C", "Si", "Si", "Si", "Si", "Si", "Si", "Si", "C", "C", "C", "C", "C", "C", "C", "Si", "Si", "Si", "Si", "Si", "Si", "Si", "C", "C", "C", "C", "C", "C", "C", "Si", "Si", "Si", "Si", "Si", "Si", "Si", "C", "C", "C", "C", "C", "C", "C", "Si", "Si", "Si", "Si", "Si", "Si", "Si", "C", "C", "C", "C", "C", "C", "C", "Si", "Si", "Si", "Si", "Si", "Si", "Si", "Te", "Te", "Ir", "Ir", "Te", "Te", "Te", "Te", "Te", "Te", "Ir", "Ir", "Ir", "Ir", "Te", "Te", "Te", "Te", "Te", "Te", "Te", "Te", "Ir", "Ir", "Ir", "Ir", "Te", "Te", "Te", "Te"], "cartesian_positions_angstrom": [[-3.862, 5.59, -15.38], [-5.822, -0.637, -15.347], [-2.756, 2.212, -15.272], [-5.695, -4.589, -15.201], [-3.722, 0.12, -13.928], [-4.606, -2.578, -13.766], [-1.924, 4.398, -13.737], [-6.168, 1.472, -13.651], [-1.198, -0.673, -13.583], [-6.49, -2.179, -12.423], [-5.766, 3.511, -12.415], [-3.05, -1.608, -12.36], [-1.611, 1.116, -12.188], [-4.416, 1.327, -12.164], [-1.533, 6.067, -12.147], [-3.178, 3.355, -12.135], [-6.189, -1.793, -10.484], [-6.14, 3.548, -10.478], [-3.074, -1.761, -10.459], [-4.602, 0.919, -10.356], [-1.534, 6.192, -10.321], [-1.568, 0.869, -10.319], [-3.056, 3.56, -10.286], [-4.644, -0.895, -9.844], [-6.147, -3.559, -9.807], [-4.623, 4.45, -9.784], [-6.148, 1.8, -9.758], [-1.554, -0.895, -9.747], [-1.517, 4.412, -9.718], [-3.069, 1.782, -9.67], [-4.624, -0.892, -7.923], [-6.146, -3.556, -7.899], [-4.623, 4.452, -7.887], [-6.153, 1.788, -7.875], [-1.547, -0.899, -7.866], [-1.525, 4.432, -7.847], [-3.079, 1.775, -7.816], [-4.621, -2.66, -7.253], [-0.004, 0.002, -7.242], [-6.145, 0.004, -7.242], [-3.089, -0.012, -7.234], [-3.078, 5.322, -7.234], [-4.621, 2.677, -7.226], [-1.525, 2.656, -7.221], [-4.618, -2.662, -5.354], [-6.149, 0.003, -5.349], [-3.083, -0.007, -5.343], [-4.62, 2.67, -5.339], [-0.003, 0.0, -5.349], [-1.533, 2.661, -5.336], [-3.078, 5.326, -5.344], [-6.151, -3.554, -4.716], [-1.536, 4.441, -4.718], [-4.618, -0.89, -4.716], [-6.155, 1.778, -4.718], [-1.54, -0.89, -4.719], [-3.078, 1.775, -4.719], [-4.618, 4.444, -4.717], [-6.153, -3.553, -2.831], [-1.538, 4.441, -2.831], [-4.615, -0.888, -2.831], [-6.153, 1.776, -2.831], [-1.538, -0.888, -2.831], [-3.077, 1.776, -2.831], [-4.615, 4.441, -2.831], [-1.538, 0.888, -2.204], [-3.077, 3.553, -2.204], [-6.153, -1.776, -2.204], [-1.538, 6.217, -2.204], [-3.077, -1.776, -2.204], [-4.615, 0.888, -2.204], [-6.153, 3.553, -2.204], [-1.538, 0.888, -0.317], [-3.077, 3.553, -0.317], [-6.153, -1.776, -0.317], [-1.538, 6.217, -0.317], [-3.077, -1.776, -0.317], [-4.615, 0.888, -0.317], [-6.153, 3.553, -0.317], [-4.615, -2.664, 0.314], [-6.153, 0.0, 0.314], [-3.077, 0.0, 0.314], [-4.615, 2.664, 0.314], [0.0, 0.0, 0.314], [-1.538, 2.664, 0.314], [-3.077, 5.329, 0.314], [-4.615, -2.664, 2.206], [-6.153, 0.0, 2.206], [-3.077, 0.0, 2.206], [-4.615, 2.664, 2.206], [0.0, 0.0, 2.206], [-1.538, 2.664, 2.206], [-3.077, 5.329, 2.206], [-1.538, 0.888, 2.831], [-3.077, 3.553, 2.831], [-6.153, -1.776, 2.831], [-1.538, 6.217, 2.831], [-3.077, -1.776, 2.831], [-4.615, 0.888, 2.831], [-6.153, 3.553, 2.831], [-1.534, 0.889, 4.726], [-3.08, 3.553, 4.728], [-6.149, -1.776, 4.729], [-1.539, 6.218, 4.728], [-3.077, -1.777, 4.724], [-4.615, 0.887, 4.731], [-6.154, 3.553, 4.729], [-6.15, -3.55, 5.346], [-1.539, 4.439, 5.337], [-4.608, -0.89, 5.348], [-6.155, 1.776, 5.34], [-1.542, -0.887, 5.34], [-3.073, 1.774, 5.341], [-4.62, 4.444, 5.344], [-1.549, -0.888, 7.238], [-3.069, 1.776, 7.238], [-1.542, 4.438, 7.236], [-4.628, 4.451, 7.252], [-6.152, -3.55, 7.256], [-4.598, -0.889, 7.259], [-6.156, 1.776, 7.263], [-6.146, -0.027, 7.819], [-4.588, 2.674, 7.828], [-0.034, 0.003, 7.841], [-3.082, 5.333, 7.855], [-1.54, 2.662, 7.867], [-4.627, -2.655, 7.897], [-3.061, 0.016, 7.904], [-3.094, 5.303, 9.736], [-4.605, 2.67, 9.75], [-6.14, -0.011, 9.759], [-1.531, 2.67, 9.757], [-0.045, -0.032, 9.78], [-3.034, 0.048, 9.804], [-4.653, -2.634, 9.859], [-6.157, 1.782, 9.965], [-1.546, 4.438, 10.333], [-4.636, 4.44, 10.356], [-6.213, -3.592, 10.422], [-4.566, -0.804, 10.425], [-1.582, -0.97, 10.55], [-3.051, 1.847, 10.551], [-1.497, 4.606, 12.846], [-4.771, 4.286, 12.856], [-1.783, -1.398, 12.874], [-2.963, 2.325, 12.884], [-0.67, 1.054, 12.917], [-4.096, -0.111, 12.945], [-5.816, -0.205, 15.891], [-2.802, 2.431, 15.713], [-5.032, -4.209, 15.889], [-1.943, -1.526, 15.697], [-2.001, 4.661, 17.008], [-5.049, 2.001, 17.097], [-1.215, 0.68, 17.019], [-4.257, -1.977, 17.052], [-7.398, 1.551, 18.358], [-4.277, 4.237, 18.4], [-6.605, -2.428, 18.345], [-3.487, 0.224, 18.411], [-5.77, -0.18, 21.099], [-2.694, 2.472, 21.112], [-5.02, -4.192, 21.107], [-1.944, -1.518, 21.11], [-1.928, 4.702, 22.409], [-5.012, 2.032, 22.406], [-1.174, 0.686, 22.428], [-4.249, -1.958, 22.409], [-7.313, 1.58, 23.686], [-4.239, 4.251, 23.653], [-6.544, -2.412, 23.667], [-3.488, 0.26, 23.699]]}, "structure_relaxed_in_r2scan": {"lattice_angstrom": [[-1.538, 7.993, 0.0], [-6.153, -5.329, 0.0], [-2.331, -5.863, 42.008]], "species": ["Te", "Te", "Te", "Te", "Ir", "Ir", "Ir", "Ir", "Ir", "Si", "Si", "Si", "Si", "Si", "Si", "Si", "C", "C", "C", "C", "C", "C", "C", "Si", "Si", "Si", "Si", "Si", "Si", "Si", "C", "C", "C", "C", "C", "C", "C", "Si", "Si", "Si", "Si", "Si", "Si", "Si", "C", "C", "C", "C", "C", "C", "C", "Si", "Si", "Si", "Si", "Si", "Si", "Si", "C", "C", "C", "C", "C", "C", "C", "Si", "Si", "Si", "Si", "Si", "Si", "Si", "C", "C", "C", "C", "C", "C", "C", "Si", "Si", "Si", "Si", "Si", "Si", "Si", "C", "C", "C", "C", "C", "C", "C", "Si", "Si", "Si", "Si", "Si", "Si", "Si", "C", "C", "C", "C", "C", "C", "C", "Si", "Si", "Si", "Si", "Si", "Si", "Si", "C", "C", "C", "C", "C", "C", "C", "Si", "Si", "Si", "Si", "Si", "Si", "Si", "C", "C", "C", "C", "C", "C", "C", "Si", "Si", "Si", "Si", "Si", "Si", "Si", "Te", "Te", "Ir", "Ir", "Te", "Te", "Te", "Te", "Te", "Te", "Ir", "Ir", "Ir", "Ir", "Te", "Te", "Te", "Te", "Te", "Te", "Te", "Te", "Ir", "Ir", "Ir", "Ir", "Te", "Te", "Te", "Te"], "cartesian_positions_angstrom": [[-3.899, 5.647, -15.393], [-5.87, -0.631, -15.353], [-2.614, 2.164, -15.26], [-5.813, -4.519, -15.18], [-3.752, 0.101, -13.99], [-4.648, -2.552, -13.78], [-1.964, 4.372, -13.718], [-6.147, 1.553, -13.638], [-1.246, -0.718, -13.538], [-6.499, -2.178, -12.394], [-5.728, 3.553, -12.39], [-3.067, -1.631, -12.362], [-1.575, 1.117, -12.161], [-4.377, 1.309, -12.181], [-1.486, 6.069, -12.152], [-3.241, 3.387, -12.116], [-6.189, -1.794, -10.472], [-6.142, 3.557, -10.46], [-3.075, -1.763, -10.461], [-4.592, 0.917, -10.365], [-1.522, 6.188, -10.326], [-1.562, 0.878, -10.304], [-3.066, 3.557, -10.268], [-4.641, -0.894, -9.846], [-6.144, -3.554, -9.791], [-4.626, 4.452, -9.768], [-6.141, 1.799, -9.768], [-1.546, -0.895, -9.761], [-1.52, 4.412, -9.72], [-3.066, 1.782, -9.664], [-4.621, -0.89, -7.921], [-6.145, -3.552, -7.884], [-4.622, 4.456, -7.874], [-6.149, 1.787, -7.878], [-1.543, -0.901, -7.871], [-1.524, 4.434, -7.844], [-3.082, 1.775, -7.81], [-4.618, -2.657, -7.248], [-0.001, 0.001, -7.249], [-6.144, 0.004, -7.246], [-3.084, -0.014, -7.239], [-3.074, 5.324, -7.234], [-4.622, 2.678, -7.226], [-1.528, 2.659, -7.223], [-4.617, -2.66, -5.35], [-6.147, 0.003, -5.349], [-3.08, -0.007, -5.344], [-4.62, 2.671, -5.337], [-0.002, 0.001, -5.351], [-1.533, 2.662, -5.336], [-3.075, 5.326, -5.341], [-6.151, -3.553, -4.718], [-1.534, 4.441, -4.72], [-4.615, -0.889, -4.718], [-6.155, 1.778, -4.72], [-1.538, -0.89, -4.721], [-3.078, 1.776, -4.721], [-4.617, 4.445, -4.718], [-6.153, -3.553, -2.831], [-1.538, 4.441, -2.831], [-4.615, -0.888, -2.831], [-6.153, 1.776, -2.831], [-1.538, -0.888, -2.831], [-3.077, 1.776, -2.831], [-4.615, 4.441, -2.831], [-1.538, 0.888, -2.204], [-3.077, 3.553, -2.204], [-6.153, -1.776, -2.204], [-1.538, 6.217, -2.204], [-3.077, -1.776, -2.204], [-4.615, 0.888, -2.204], [-6.153, 3.553, -2.204], [-1.538, 0.888, -0.317], [-3.077, 3.553, -0.317], [-6.153, -1.776, -0.317], [-1.538, 6.217, -0.317], [-3.077, -1.776, -0.317], [-4.615, 0.888, -0.317], [-6.153, 3.553, -0.317], [-4.615, -2.664, 0.314], [-6.153, 0.0, 0.314], [-3.077, 0.0, 0.314], [-4.615, 2.664, 0.314], [0.0, 0.0, 0.314], [-1.538, 2.664, 0.314], [-3.077, 5.329, 0.314], [-4.615, -2.664, 2.206], [-6.153, 0.0, 2.206], [-3.077, 0.0, 2.206], [-4.615, 2.664, 2.206], [0.0, 0.0, 2.206], [-1.538, 2.664, 2.206], [-3.077, 5.329, 2.206], [-1.538, 0.888, 2.831], [-3.077, 3.553, 2.831], [-6.153, -1.776, 2.831], [-1.538, 6.217, 2.831], [-3.077, -1.776, 2.831], [-4.615, 0.888, 2.831], [-6.153, 3.553, 2.831], [-1.537, 0.888, 4.721], [-3.081, 3.551, 4.722], [-6.148, -1.78, 4.724], [-1.541, 6.215, 4.718], [-3.077, -1.778, 4.72], [-4.615, 0.887, 4.722], [-6.154, 3.553, 4.718], [-6.151, -3.557, 5.351], [-1.538, 4.437, 5.338], [-4.609, -0.889, 5.351], [-6.157, 1.776, 5.339], [-1.54, -0.889, 5.346], [-3.075, 1.774, 5.346], [-4.622, 4.441, 5.349], [-1.538, -0.895, 7.234], [-3.073, 1.776, 7.233], [-1.538, 4.44, 7.224], [-4.633, 4.439, 7.248], [-6.151, -3.559, 7.252], [-4.604, -0.883, 7.252], [-6.154, 1.774, 7.224], [-6.15, 0.004, 7.846], [-4.614, 2.65, 7.861], [-0.006, -0.02, 7.872], [-3.083, 5.324, 7.851], [-1.54, 2.663, 7.861], [-4.629, -2.654, 7.888], [-3.056, 0.014, 7.895], [-3.094, 5.298, 9.734], [-4.622, 2.653, 9.749], [-6.148, 0.006, 9.747], [-1.528, 2.668, 9.752], [-0.038, -0.045, 9.779], [-3.04, 0.046, 9.792], [-4.646, -2.64, 9.857], [-6.159, 1.778, 10.365], [-1.53, 4.442, 10.299], [-4.63, 4.415, 10.322], [-6.206, -3.611, 10.375], [-4.588, -0.803, 10.373], [-1.588, -0.964, 10.523], [-3.063, 1.858, 10.527], [-1.548, 4.658, 12.823], [-4.769, 4.235, 12.82], [-1.833, -1.38, 12.869], [-2.942, 2.324, 12.892], [-0.7, 1.01, 12.9], [-4.14, -0.05, 12.903], [-5.857, -0.26, 15.853], [-2.831, 2.429, 15.692], [-5.113, -4.235, 15.836], [-2.001, -1.542, 15.682], [-2.055, 4.635, 16.98], [-5.108, 1.954, 17.002], [-1.279, 0.657, 17.006], [-4.326, -2.022, 17.015], [-7.464, 1.512, 18.338], [-4.365, 4.167, 18.358], [-6.69, -2.465, 18.34], [-3.568, 0.178, 18.368], [-5.754, -0.136, 21.155], [-2.661, 2.519, 21.172], [-4.99, -4.14, 21.169], [-1.911, -1.453, 21.171], [-1.907, 4.748, 22.47], [-4.986, 2.069, 22.458], [-1.15, 0.735, 22.5], [-4.231, -1.921, 22.473], [-7.28, 1.609, 23.741], [-4.208, 4.275, 23.72], [-6.517, -2.368, 23.774], [-3.464, 0.28, 23.763]]}}], "notes_on_the_results": {"notes": ["the search could add or remove atoms at the chemical potentials given, as if from a reservoir, and the interface energy includes what that gained; had the two crystals been their only source, with pure elements left over, the same cells would give 1.56 J/m², or less if those elements reacted in turn"]}, "run_times": ["structure search with the learned potential PET-MAD, 2 runs (172 to 190 atoms): 725 to 746 s each on 16 vCPUs (AMD EPYC).", "r²SCAN relaxation in our DFT code (172 atoms): 382 s on 16 vCPUs (AMD EPYC).", "r²SCAN single point in our DFT code (172 atoms): 725 s on 16 vCPUs (AMD EPYC)."]}